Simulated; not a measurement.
{"formula": "PbAlO(BO3)", "space_group": "Pnma", "property": "relaxed structure and ground state", "method": {"name": "PBE+D3", "program": "dft", "in_general": "The crystal is relaxed with density functional theory in a plane-wave PAW code, using PBE+D3, with spin. That is PBE, a GGA functional, with the D3(BJ) correction for dispersion forces. DFT starts from a learned potential's guess (PET-MAD or PET-OMat) where that lies near the starting structure, and from the starting structure too where the guess goes far. A few collinear magnetic orders are tried wherever a moment survives, and the relaxation keeps the starting symmetry unless such an order lowers it. All this is at 0 K, for perfectly ordered crystals, without zero-point energy, spin–orbit coupling or a Hubbard U.", "caveats": ["Spin–orbit coupling, which is left out, may narrow this gap. In our tests on 186 insulators with lead, pooled over methods from PBE and r²SCAN to hybrids and G₀W₀, it took 0.3 eV off the gap in the median, and up to 1.4."]}, "structure": {"cell": {"a": 6.899, "b": 5.777, "c": 8.163}, "sites": [["Pb", "4c", 0.0539, 0.25, 0.3614], ["Al", "4a", 0, 0, 0], ["B", "4c", 0.2722, 0.25, 0.7576], ["O", "4c", 0.1697, 0.25, 0.9034], ["O", "4c", 0.3977, 0.25, 0.3914], ["O", "8d", 0.1743, 0.5433, 0.1843]], "relaxed_in": "PBE+D3", "starting_structure": "a measured one from the Crystallography Open Database", "before_relaxation": {"space_group": "Pnma", "cell": {"a": 6.921, "b": 5.713, "c": 8.021}, "sites": [["Pb", "4c", 0.0623, 0.25, 0.3619], ["Al", "4a", 0, 0, 0], ["B", "4c", 0.2701, 0.25, 0.7585], ["O", "4c", 0.1669, 0.25, 0.9039], ["O", "4c", 0.4002, 0.25, 0.3885], ["O", "8d", 0.1722, 0.5436, 0.1844]]}}, "values": {"volume_Å3_per_atom": 11.62, "density_g_per_cm3": 6.31, "formation_energy_eV_per_atom": -2.351, "band_gap_eV": 2.87, "least_direct_gap_eV": 3.01, "magnetic_order": "none"}, "measured": ["Measured at an unlisted temperature: a = 6.921 Å, b = 5.713 Å and c = 8.021 Å (Park et al., Solid State Sciences 5, 565, 2003; COD 1533961). The relaxed volume is 2.6% larger. In the measured cell, the relaxed fractional coordinates put every atom within 0.06 Å of its measured place."], "notes_on_the_results": {"notes": ["Relaxed PbAlO(BO₃): space group Pnma, 28 atoms in the primitive cell, 11.62 Å³ per atom, 6.31 g/cm³", "Neighbours: Pb has 4 O (1 at 2.33 and 3 at 2.38 Å) [PbO₄, all to one side, with angles of 68, 73, 91 and 123°]. Al has 6 O (2 at 1.84, 2 at 1.94 and 2 at 2.02 Å) [AlO₆ octahedron, uneven bonds, angles 81 to 99°]. B has 3 O (1 at 1.38 and 2 at 1.39 Å). O1 has 1 B at 1.38 Å and 2 Al at 2.02 Å. O2 has 2 Al at 1.84 Å (104° apart) and 2 Pb at 2.33 and 2.38 Å. O3 has 1 B at 1.39 Å, 1 Al at 1.94 Å (B–O–Al 128°) and 1 Pb at 2.38 Å. The shortest Al–Al distance is 2.89 Å, Pb–Al 3.31 Å and Pb–Pb 3.74 Å.", "Formation energy: −2.351 eV per atom, from fcc Pb (space group Fm-3m), fcc Al (space group Fm-3m), α-rhombohedral B (space group R-3m) and O₂ molecules.", "Magnetism: no moments survive from a start with parallel spins.", "Band gap (PBE+D3): 2.87 eV, indirect, from Γ to a point near k = (0, 0.25, 0.25). The least direct gap is 3.01 eV, at a point near k = (0, 0.08, 0). Spin–orbit coupling, which is left out, may narrow this gap. In our tests on 186 insulators with lead, pooled over methods from PBE and r²SCAN to hybrids and G₀W₀, it took 0.3 eV off the gap in the median, and up to 1.4. Here k is in the reciprocal axes of the conventional cell."]}, "run_times": {"this_calculation": ["PBE+D3 single point, 2 runs (28 atoms): 15 s (120 k-points) and 17 s (36 k-points, spin-polarised) on 4 vCPUs (AMD EPYC).", "PBE+D3 relaxation (28 atoms, 36 k-points, 8 steps): 27 s on 4 vCPUs (AMD EPYC).", "PBE+D3 single point with band energies (28 atoms, 36 k-points, bands at 56 k-points): 6 s on 16 vCPUs (AMD EPYC).", "PBE+D3 single point with band energies, 2 runs (28 atoms, 36 k-points): 8 s (bands at 6 k-points) and 14 s (bands at 15 k-points) on 4 vCPUs (AMD EPYC).", "s-dftd3, D3 dispersion energies at several volumes (28 atoms): 2 s on 4 vCPUs (AMD EPYC).", "Together these used 7.1 vCPU-minutes."]}}